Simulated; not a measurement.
{"formula": "RuB2", "space_group": "Pmmn", "property": "surface energy and work function", "of": {"face": "(0 1 0)", "terminations": ["Ru, with B at 0.91 Å beneath it as cut", "B, with B at 0.50 Å beneath it as cut"]}, "method": {"name": "r²SCAN on a slab", "program": "dft", "known_error": "In our r²SCAN tests, work functions were 0.2 eV too low on average and up to 0.7 (37 faces of 16 crystals), and five elements' mean surface energies within 21% of measurement; compounds' are untested."}, "notes": ["The surface stress is rough: in our test on one face of a metal, it went from 0.8 to 1.9 N/m with the mesh and the thickness.", "The cut breaks 34.5 Ru–B (2.16 to 2.27 Å), 17.3 Ru–Ru (3.00 Å) and 8.6 B–B (1.82 Å) bonds per nm², for the two new faces together.", "The slab's two sides differ, so its energy and stress are their means, and any pair of numbers is in the order of the terminations.", "The slab is bare and stoichiometric. A learned potential (PET-OMat) chose its cut and starting positions, from which r²SCAN relaxed it, with its middle held. A reconstruction may have been missed, and no other thickness was tried."], "caution": "The crystal's structure or ground state is in some doubt; see the notes after the results.", "structure": {"origin_choice": 2, "cell": {"a": 2.867, "b": 4.644, "c": 4.038}, "sites": [["Ru", "2a", 0.25, 0.25, 0.1532], ["B", "4e", 0.25, 0.054, 0.6374]], "relaxed_in": "r²SCAN", "starting_structure": "a measured one from the Crystallography Open Database", "slab": {"atoms": 18, "thickness_A": 13.9, "surface_cell": {"a": 2.87, "b": 4.04, "gamma": 90.0}}}, "values": {"mean_surface_energy_J_per_m2": 3.4, "work_function_eV": [4.32, 4.69], "mean_tensile_surface_stress_averaged_over_directions_N_per_m": 1.3, "outer_atoms_move_out_from_slab_middle_A": [{"Ru": -0.2}, {"B": -0.31}]}, "ground_state": {"method": "r²SCAN", "program": "dft", "energy_above_hull_meV_per_atom": 0, "magnetic_order": "none"}, "notes_on_the_results": {"notes": ["Another cut of this face gives 3.5 J/m².", "The remaining notes are on the crystal's structure and ground state.", "Learned potentials relaxed some other structures of this formula and put them higher, and DFT didn't calculate them, so one may still be lower."]}, "run_times": {"this_property": ["The learned potential PET-OMat, first guess at the structure, which DFT may not use (6 atoms): 11 s on 4 vCPUs (AMD EPYC).", "The learned potential PET-OMat, screening and relaxations of candidate slabs, 3 runs (at most 112 atoms): from 40 s (1 face) to 2.9 min (12 faces) on 16 vCPUs (AMD EPYC), summing to 4.3 min.", "r²SCAN relaxation in a fixed cell, 4 runs (cell with vacuum): from 61 s (24 atoms, 104 k-points, 4 steps) to 3.8 min (36 atoms, 64 k-points, 6 steps) on 16 vCPUs (AMD EPYC), summing to 7.8 min.", "r²SCAN single point, 6 runs: from 9 s (6 atoms, 3,876 k-points) to 63 s (36 atoms, 121 k-points, cell with vacuum) on 16 vCPUs (AMD EPYC), summing to 3.0 min.", "r²SCAN single point, 2 runs (6 atoms): 21 s (3,724 k-points) and 35 s (3,780 k-points) on 4 vCPUs (Intel Xeon).", "Together these used 4.1 vCPU-hours.", "These runs were for 4 cuts of its faces together."]}}